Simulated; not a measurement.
{"formula": "Cu8SnS8", "space_group": "P-4m2", "property": "electric field gradients and quadrupole couplings", "method": {"name": "r²SCAN", "program": "dft", "known_error": "In our tests on 74 crystals, 83 quadrupole couplings of various elements lay typically 10% from the measured ones, and within 25% four times in five, though small ones can be far off."}, "notes": ["The gradients are for atoms at rest. Vzz is the tensor's principal value of largest size. A coupling is the size of eQVzz/h, for the isotope's tabulated quadrupole moment Q (Stone, IAEA, INDC(NDS)-0833, 2021). A site's number counts its element's sites in the structure's order.", "Spin–orbit coupling is left out, which can move the gradients at and beside Sn. In our tests it moved some heavy elements' by next to nothing, and Bi's in Bi₂Se₃ by over half."], "caution": "Some of these results are doubtful; see the notes after them.", "structure": {"cell": {"a": 7.514, "c": 5.329}, "sites": [["Cu", "1a", 0, 0, 0], ["Cu", "1d", 0, 0, 0.5], ["Cu", "2g", 0, 0.5, 0.4959], ["Cu", "4h", 0.2476, 0.2476, 0], ["Sn", "1c", 0.5, 0.5, 0.5], ["S", "4j", 0.2524, 0, 0.7463], ["S", "4k", 0.2355, 0.5, 0.7638]], "relaxed_in": "r²SCAN", "starting_structure": "a guess, made by putting other elements into another crystal's structure, and relaxing or resizing it with learned potentials"}, "values": {"sites": {"Cu1": {"Vzz_1e21_V_per_m2": 0.85, "asymmetry": 0.0, "Vzz_axis": "along c", "isotope": "63Cu", "quadrupole_coupling_size_MHz": 4.53, "highest_NQR_line_MHz": 2.26}, "Cu2": {"Vzz_1e21_V_per_m2": -1.5, "asymmetry": 0.0, "Vzz_axis": "along c", "isotope": "63Cu", "quadrupole_coupling_size_MHz": 7.96, "highest_NQR_line_MHz": 3.98}, "Cu3": {"Vzz_1e21_V_per_m2": -2.71, "asymmetry": 0.82, "Vzz_axis": "at right angles to c", "isotope": "63Cu", "quadrupole_coupling_size_MHz": 14.4, "highest_NQR_line_MHz": 7.99}, "Cu4": {"Vzz_1e21_V_per_m2": 2.43, "asymmetry": 0.0, "Vzz_axis": "at 82° to its shortest bond (to S)", "isotope": "63Cu", "quadrupole_coupling_size_MHz": 12.9, "highest_NQR_line_MHz": 6.47}, "Sn": {"Vzz_1e21_V_per_m2": -0.38, "asymmetry": 0.0}, "S1": {"Vzz_1e21_V_per_m2": 4.07, "asymmetry": 0.41, "isotope": "33S", "quadrupole_coupling_size_MHz": 6.83, "highest_NQR_line_MHz": 3.51}, "S2": {"Vzz_1e21_V_per_m2": 10.1, "asymmetry": 0.12, "isotope": "33S", "quadrupole_coupling_size_MHz": 17.0, "highest_NQR_line_MHz": 8.52}}}, "ground_state": {"method": "r²SCAN", "program": "dft", "energy_above_hull_meV_per_atom": 4, "magnetic_order": "none"}, "notes_on_the_results": {"notes": ["At Cu1, a coarser mesh of k-points changes the gradient by 7%.", "By Löwdin's projections, Cu2's d orbitals hold 9.66 electrons, and dxy + dx²−y² − (dxz + dyz)/2 − dz² is −0.05, with z along the axis of Vzz; Cu3's d orbitals hold 9.67 electrons, and dxy + dx²−y² − (dxz + dyz)/2 − dz² is −0.04, with z along the axis of Vzz; Cu4's d orbitals hold 9.68 electrons, and dxy + dx²−y² − (dxz + dyz)/2 − dz² is +0.06, with z along the axis of Vzz. These counts move charge from anions to cations, so they compare only between sites with like neighbours, and to about 0.03 electron. A positive imbalance makes Vzz more positive, but uneven p orbitals, which aren't counted, often outweigh it.", "At Sn, S1 and S2, a coarser mesh of k-points may change the gradient by up to a quarter, or by 0.04 × 10²¹ V/m² where it is small.", "Where the asymmetry is near 1, Vzz's sign and axis say little."]}, "run_times": {"this_property": ["r²SCAN single point with electric field gradients (17 atoms, 576 k-points): 24 s on 16 vCPUs (AMD EPYC).", "r²SCAN single point with electric field gradients (17 atoms, 300 k-points): 55 s on 4 vCPUs (AMD EPYC).", "r²SCAN single point (17 atoms, 300 k-points): 89 s on 4 vCPUs (AMD EPYC).", "Together these used 16 vCPU-minutes."]}}